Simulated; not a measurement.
{"formula": "K2LiAlBi2", "space_group": "Ibam", "property": "effective masses", "method": {"name": "r²SCAN+rVV10 without spin–orbit coupling or phonons, as the bare bands' conductivity masses, averaged over each edge's carriers at 300 K", "program": "The DFT code and BoltzTraP2 26.3.1", "known_error": "In our tests on two lead chalcogenides, of whose gaps spin–orbit coupling takes much, masses without it were about four times the measured ones or more."}, "notes": ["A carrier's mass is the harmonic mean over directions.", "The distance to the next band is the least at one k-point, among the states within 0.1 eV of the edge.", "Coordinates of k are in the reciprocal axes of the conventional cell.", "The remaining notes are on the crystal's structure and ground state.", "The ground state's two gaps alone don't show whether spin–orbit coupling has inverted the bands.", "Without spin–orbit coupling, the gap in r²SCAN+rVV10 of a compound of Pb, Bi or Po can be far wider than the real one, as it is in PbTe and Bi₂Te₃.", "With spin–orbit coupling a gap in r²SCAN+rVV10 is usually too narrow, unless the bands are inverted, so it needn't be nearer the real one than the gap without."], "caution": "Some of these results are doubtful; see the notes after them.", "structure": {"cell": {"a": 6.808, "b": 16.058, "c": 6.85}, "sites": [["K", "8j", 0.2354, 0.1695, 0], ["Li", "4a", 0, 0, 0.25], ["Al", "4b", 0.5, 0, 0.25], ["Bi", "8j", 0.2303, 0.4008, 0]], "relaxed_in": "r²SCAN+rVV10", "starting_structure": "a calculated one, made by putting other elements into a structure from the Materials Project or the Crystallography Open Database and relaxing it with the learned potential PET-OMat"}, "values": {"electron_mass_mₑ": 0.65, "electron_masses_by_direction_mₑ": {"along a": 0.55, "along b": 0.66, "along c": 0.78}, "electron_density_of_states_mass_mₑ": 0.89, "effective_density_of_conduction_states_at_300_K_per_cm3": 2.1e+19, "conduction_bottom_at": "Γ", "distance_to_the_next_conduction_band_eV": 0.19, "hole_mass_mₑ": 0.72, "hole_masses_by_direction_mₑ": {"along a": 0.47, "along c": 0.49, "along b": 36}, "hole_density_of_states_mass_mₑ": 1.9, "effective_density_of_valence_states_at_300_K_per_cm3": 6.6e+19, "valence_top_at": "Γ", "distance_to_the_next_valence_band_eV": 0.0}, "ground_state": {"method": "r²SCAN+rVV10", "program": "dft", "energy_above_hull_meV_per_atom": 0, "magnetic_order": "none"}, "notes_on_the_results": {"notes": ["Spin–orbit coupling, which is left out, takes much of HSE06's gap, so the real masses may be far from these, and even several times lighter.", "With spin–orbit coupling the conduction bottom is at a point near k = (0, 0.97, 0.19), so the electrons' masses may differ from these."]}, "run_times": {"this_property": ["r²SCAN+rVV10 single point with band energies, 6 runs (12 atoms, 32 k-points): from 10 s (bands at 32 k-points) to 22 s (bands at 320 k-points) on 16 vCPUs (Intel Xeon), summing to 1.7 min.", "BoltzTraP2, band interpolation and Boltzmann transport (12 atoms, 5 bands, 716 irreducible k-points): 18 s on 4 vCPUs (AMD EPYC).", "Together these used 28 vCPU-minutes."]}}